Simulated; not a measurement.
{"formula": "Ca2Mg3Au2In", "space_group": "Cm", "property": "Mössbauer parameters", "of": {"nucleus": "197Au"}, "method": {"name": "r²SCAN", "program": "dft", "known_error": "Those of linear gold(I) were 11 to 38% too small, and those of square-planar gold(III) up to 1.9 mm/s off, most of all where the measured one is near zero."}, "notes": ["Spin–orbit coupling is left out, which can move the gradients at and beside Au and In. In our tests it moved some heavy elements' by next to nothing, and Bi's in Bi₂Se₃ by over half.", "The line was fitted to shifts from −1.47 to +2.45 mm/s, so one outside that range may be further off."], "structure": {"cell": {"a": 10.587, "b": 4.354, "c": 8.226, "beta": 90.43}, "sites": [["Ca", "2a", 0, 0, 0], ["Ca", "2a", 0.1172, 0, 0.5061], ["Mg", "2a", 0.4014, 0, 0.6993], ["Mg", "2a", 0.4058, 0, 0.3106], ["Mg", "2a", 0.7142, 0, 0.1962], ["Au", "2a", 0.2898, 0, 0.0087], ["Au", "2a", 0.8315, 0, 0.5009], ["In", "2a", 0.6964, 0, 0.8062]], "relaxed_in": "r²SCAN", "starting_structure": "a calculated one from the Open Quantum Materials Database"}, "values": {"sites": {"Au1": {"isomer_shift_mm_per_s": null, "quadrupole_splitting_mm_per_s": 1.59, "Vzz_1e21_V_per_m2": 14.0, "asymmetry": 0.66, "Vzz_axis": "at 76° to its shortest bond (to Mg)"}, "Au2": {"isomer_shift_mm_per_s": null, "quadrupole_splitting_mm_per_s": 1.78, "Vzz_1e21_V_per_m2": 15.2, "asymmetry": 0.79, "Vzz_axis": "towards a neighbouring Ca"}}}, "ground_state": {"method": "r²SCAN", "program": "dft", "energy_above_hull_meV_per_atom": 27, "magnetic_order": "none"}, "notes_on_the_results": {"notes": ["The parameters are for atoms at rest. Velocities are for the γ ray of 77.3 keV. The splitting has the sign of eQVzz, for the ground level's tabulated quadrupole moment Q of +547 mb (Stone, IAEA, INDC(NDS)-0833, 2021). A site's number counts its element's sites in the structure's order.", "At Au1 the isomer shift comes out as +5.66 mm/s.", "At Au2 the isomer shift comes out as +5.73 mm/s.", "By Löwdin's projections in the DFT code, Au1's d orbitals hold 9.73 electrons, and dxy + dx²−y² − (dxz + dyz)/2 − dz² is −0.01, with z along the axis of Vzz; Au2's d orbitals hold 9.75 electrons, and dxy + dx²−y² − (dxz + dyz)/2 − dz² is 0.00, with z along the axis of Vzz. These counts move charge from anions to cations, so they compare only between sites with like neighbours, and to about 0.03 electron. A positive imbalance makes Vzz more positive, but uneven p orbitals, which aren't counted, often outweigh it.", "The isomer shift is against a source in Pt, from the density at the nucleus by a straight line that is fitted to the measured shifts of 12 sites. It misses those by nearly a fifth of their range, so the shift isn't given as a value."]}, "run_times": {"this_property": ["r²SCAN single point with electric field gradients (8 atoms, 2,160 k-points): 81 s on 16 vCPUs (Intel Xeon).", "r²SCAN single point with electric field gradients on a coarser k-mesh as a check (8 atoms, 1,024 k-points): 2.0 min on 4 vCPUs (Intel Xeon).", "r²SCAN single point (8 atoms, 450 k-points): 20 s on 16 vCPUs (AMD EPYC).", "Together these used 35 vCPU-minutes."]}}